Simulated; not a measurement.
{"formula": "La2Y4Ge3O2", "space_group": "I4/mmm", "property": "relaxed structure and formation energy", "method": {"name": "r²SCAN", "program": "dft", "known_error": "On alloys and other crystals with few anions or none in our tests, it missed measured formation enthalpies by 0.05 eV per atom and volumes by 1.5% on average. Its competing phases and elements may have used any of our builds. Put on one zero, their energies agreed within 0.13 meV per atom in nine of ten, but about one magnetic run in fifty ended in another state."}, "notes": ["A learned potential took the relaxation's first steps, and DFT finished it. No distortion of lower symmetry was looked for, except any that an order of spins or orbitals brings, so the crystal may be unstable against one.", "The hull is built from a list of measured and predicted phases of these elements, in the same method. Most of those were relaxed by a learned potential and then loosely by DFT, which in a few left the potential's cell as it was.", "In our tests the cohesive energies of 22 transition metals missed by 0.4 eV per atom on average, and a compound carries its elements' errors in proportion.", "The states at the Fermi level are averaged over about 0.1 eV.", "A label such as Ge1 counts that element's sites, in the structure's order.", "Our list of phases has no other structure of this formula, so none was compared.", "r²SCAN can give a metal moments that are too large, or that the real one lacks, and can choose the wrong order."], "caution": "Some of these results are doubtful; see the notes after them.", "structure": {"cell": {"a": 4.583, "c": 24.435}, "sites": [["La", "4e", 0, 0, 0.3016], ["Y", "8g", 0, 0.5, 0.0792], ["Ge", "2a", 0, 0, 0], ["Ge", "4e", 0, 0, 0.1675], ["O", "4e", 0, 0, 0.4103]], "relaxed_in": "r²SCAN", "before_relaxation": {"source": "a calculated one from the Alexandria database", "space_group": "I4/mmm", "cell": {"a": 4.611, "c": 24.439}, "sites": [["La", "4e", 0, 0, 0.3028], ["Y", "8g", 0, 0.5, 0.0789], ["Ge", "2a", 0, 0, 0], ["Ge", "4e", 0, 0, 0.1693], ["O", "4e", 0, 0, 0.409]]}}, "values": {"formation_energy_eV_per_atom": -1.789, "energy_above_hull_meV_per_atom": 34, "cohesive_energy_eV_per_atom": 5.58, "band_gap_eV": 0.0, "states_at_fermi_level_per_eV_per_atom": 0.44, "unenhanced_sommerfeld_coefficient_mJ_per_K2_per_mol_of_atoms": 1.03, "density_g_per_cm3": 5.72, "volume_Å3_per_atom": 23.32, "magnetic_order": "ferromagnetic", "kind_of_order_is_decided_in_this_method": false, "net_moment_μB_per_formula_unit": 1.28, "dimensions_of_bonding": 3, "is_polar": false, "nearest_neighbours_Å": {"Y–O": 2.31, "La–O": 2.65, "Y–Ge": 3.0}, "neighbours": {"La": "1 O at 2.65 Å, 5 Ge (1 at 3.28 and 4 at 3.33 Å) and 4 Y at 3.71 Å", "Y": "2 O at 2.31 Å (167° apart), 4 Ge (2 at 3.00 and 2 at 3.15 Å), 4 Y at 3.24 Å and 2 La at 3.71 Å", "Ge1": "8 Y at 3.00 Å [cube]", "Ge2": "4 Y at 3.15 Å and 5 La (1 at 3.28 and 4 at 3.33 Å)", "O": "4 Y at 2.31 Å and 1 La at 2.65 Å [OY₄La square pyramid]"}, "lowest_mixture_of_other_formulas": [{"formula": "Y5Ge3", "space_group": "P6_3/mcm", "share_of_atoms": 0.323, "formation_energy_eV_per_atom": -0.927, "structure_is_from": "the Materials Project"}, {"formula": "Y2O3", "space_group": "Ia-3", "share_of_atoms": 0.253, "formation_energy_eV_per_atom": -3.871, "structure_is_from": "the Materials Project"}, {"formula": "La4Ge3", "space_group": "I-43d", "share_of_atoms": 0.212, "formation_energy_eV_per_atom": -0.974, "structure_is_by_analogy": true}, {"formula": "La2Y2Ge2O", "space_group": "I4/mmm", "share_of_atoms": 0.212, "formation_energy_eV_per_atom": -1.596, "structure_is_by_analogy": true}], "energy_above_that_mixture_meV_per_atom": 34}, "notes_on_the_results": {"notes": ["A rougher run with slight opposed spins ended close enough in energy to parallel spins that those may not be the lowest, so the kind of order isn't decided.", "The formation energy is relative to double hcp La, hcp Y (ferromagnetic in r²SCAN, unlike the real metal; the moments lower that metal by about 40 meV per Y atom), diamond Ge and O₂ molecules."]}, "run_times": {"relaxation_and_ground_state": ["The learned potential PET-MAD, first guess at the structure, which DFT may not use (11 atoms): 12 s on 4 vCPUs (Intel Xeon).", "r²SCAN single point, 7 runs (11 atoms): from 12 s (49 k-points, spin-polarised) to 53 s (243 k-points, spin-polarised, light settings) on 4 vCPUs (AMD EPYC), summing to 2.7 min.", "r²SCAN single point, 4 runs (spin-polarised): from 16 s (11 atoms, 400 k-points) to 43 s (22 atoms, 100 k-points, light settings) on 16 vCPUs (AMD EPYC), summing to 1.9 min.", "r²SCAN relaxation, 2 runs (11 atoms, 144 k-points): 11 s (6 steps) and 13 s (spin-polarised, 5 steps) on 16 vCPUs (AMD EPYC).", "r²SCAN single point with band energies (11 atoms, 400 k-points, bands at 87 k-points, spin-polarised): 26 s on 16 vCPUs (AMD EPYC).", "Together these used 56 vCPU-minutes."]}}